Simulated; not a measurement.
{"formula": "LaPd2SnAs", "space_group": "P4/nmm", "property": "plasma frequency and Fermi velocity", "method": {"name": "r²SCAN", "program": "The DFT code and BoltzTraP2 26.3.1", "known_error": "In our tests on 28 metals, its plasma frequencies missed the measured ones by 13% in the median and were mostly too high, most of all in the magnets Fe and FeSn, at 1.7 and 2.6 times the measured."}, "notes": ["BoltzTraP2 interpolated the bands from 1560 irreducible k-points. The sums over the Fermi surface are at 300 K, without spin–orbit coupling. The plasma frequency is Drude's, unscreened. All electrons are taken to have one mean free path λ, which isn't calculated. Correlations that make electrons heavier are left out."], "values": {"plasma_frequency_eV": 4.05, "rms_fermi_velocity_1e5_m_per_s": 4.78, "resistivity_times_mean_free_path_1e-16_ohm_m2": 17.1, "lowest_plasma_frequency_eV": 2.68, "highest_plasma_frequency_eV": 4.58, "resistivity_times_mean_free_path_along_best_axis_1e-16_ohm_m2": 13.0, "resistivity_times_mean_free_path_along_worst_axis_1e-16_ohm_m2": 47.1}, "structure": {"origin_choice": 2, "cell": {"a": 4.62, "c": 10.05}, "sites": [["La", "2c", 0.25, 0.25, 0.2682], ["Pd", "2a", 0.75, 0.25, 0], ["Pd", "2c", 0.25, 0.25, 0.6037], ["Sn", "2c", 0.25, 0.25, 0.8675], ["As", "2b", 0.75, 0.25, 0.5]], "relaxed_in": "r²SCAN", "starting_structure": "a calculated one from the Open Quantum Materials Database"}, "ground_state": {"method": "r²SCAN", "program": "dft", "energy_above_hull_meV_per_atom": 124, "magnetic_order": "none"}, "notes_on_the_results": {"notes": ["The plasma frequency is 4.58 eV in the ab plane and 2.68 along c, with a root mean square of 4.05. On their own k-mesh, these sums have 0.59 states per eV and atom at the Fermi level.", "The resistivity times λ is 13.0 × 10⁻¹⁶ Ω m² in the ab plane and 47.1 along c, with a harmonic mean of 17.1."]}, "run_times": {"this_property": ["r²SCAN single point with band energies (10 atoms, 196 k-points, bands at 50 k-points): 24 s on 4 vCPUs (Intel Xeon).", "r²SCAN single point with band energies, 9 runs (10 atoms, 196 k-points): from 17 s (bands at 105 k-points) to 41 s (bands at 320 k-points) on 16 vCPUs (Intel Xeon), summing to 4.7 min.", "BoltzTraP2, band interpolation and Boltzmann transport, 5 runs (10 atoms, 5 bands): from 6 s (50 irreducible k-points) to 27 s (1,560 irreducible k-points) on 4 vCPUs (AMD EPYC), summing to 56 s.", "Together these used 81 vCPU-minutes."]}}